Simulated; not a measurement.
{"formula": "Tl3OsBr2Cl6", "space_group": "C2/m", "property": "refractive index and optical absorption", "method": {"name": "r²SCAN+rVV10 by independent particles, moved to HSE06's gap, without excitons, local fields, phonons or spin–orbit coupling", "program": "dft", "known_error": "We have no test on magnets, and in our tests on 54 other crystals with direct gaps over 1.2 eV, it missed the refractive index measured below the gap by 3% on average."}, "notes": ["Spin–orbit coupling, which is left out, may change the gap and this spectrum.", "The onsets share the error of HSE06's gap. In our one test on a magnet of a 4d or 5d metal HSE06's gap was about 2 eV wider than the measured one, and in 44 magnetic insulators of 3d metals it missed by 0.7 eV on average.", "The remaining notes are on the crystal's structure and ground state.", "The ground state's two gaps alone don't show whether spin–orbit coupling has inverted the bands.", "Without a U, the gap in r²SCAN+rVV10 of a compound with moments on an open d shell can be several times too narrow.", "With spin–orbit coupling a gap in r²SCAN+rVV10 is usually too narrow, unless the bands are inverted, so it needn't be nearer the real one than the gap without.", "The magnetic orders were compared without spin–orbit coupling, which is strong on Os, and can change which is lowest.", "r²SCAN+rVV10 can choose the wrong magnetic order, or give one to a crystal that really has none."], "caution": "Some of these results are doubtful; see the notes after them.", "structure": {"cell": {"a": 15.78, "b": 8.237, "c": 5.496, "beta": 92.98}, "sites": [["Tl", "2a", 0, 0, 0], ["Tl", "4f", 0.25, 0.25, 0.5], ["Os", "2d", 0, 0.5, 0.5], ["Br", "4i", 0.1999, 0, 0.06], ["Cl", "4i", 0.3866, 0, 0.7479], ["Cl", "8j", 0.0691, 0.3007, 0.7298]], "relaxed_in": "r²SCAN+rVV10", "starting_structure": "a calculated one from the Alexandria database"}, "values": {"refractive_index_at_long_wavelengths": 2.87, "electronic_permittivity": 8.23, "refractive_index_at_589_nm": 2.02, "refractive_index_at_589_nm_by_polarisation": {"at 12° from a": 1.86, "along b": 2.08, "at 15° from c": 2.11}, "birefringence_at_long_wavelengths": 0.55, "birefringence_at_589_nm": 0.244, "abbe_number": null, "onset_of_direct_absorption_at_1_per_μm_eV": 0.83, "onset_above_band_gap_eV": 0.14, "onset_of_direct_absorption_at_10_per_μm_eV": 0.91, "direct_absorption_at_589_nm_per_μm": 6.6, "efficiency_of_an_ideal_solar_cell_0.5_μm_thick_by_direct_absorption_percent": 20.7}, "ground_state": {"method": "r²SCAN+rVV10", "program": "dft", "energy_above_hull_meV_per_atom": 92, "magnetic_order": "antiferromagnetic"}, "notes_on_the_results": {"notes": ["Every transition is moved up by 0.40 eV, which makes the least direct gap 0.76 eV, as in HSE06. The band gap in HSE06 is 0.70 eV, and without phonons nothing is absorbed between the two.", "The transition across r²SCAN+rVV10's least direct gap is weak: its Kane energy 2|p|²/m is 0.05 eV, as a mean over polarisations. The first transition at that point whose mean Kane energy is 1 eV or more lies 2.34 eV higher.", "Some polarisation reaches 1 per μm at 0.77 eV, and at 0.88 eV all of them do, a spread of 0.11 eV. The first polarisation lies at 19° from a and the last at 34° from c, 72° apart.", "Up to 8 eV, the mean ε₂, smoothed by 0.1 eV, has 5 peaks, of which the lowest in energy and the most prominent are 9.1 at 1.0 eV, 3.3 at 1.9 eV, 3.1 at 2.7 eV and 6.8 at 7.0 eV.", "Light of 589 nm lies above the direct gap, so the index there is the real part of a complex one, which we haven't tested and which can change fast with the wavelength. The mean index doesn't rise from 656 nm to 486, where it is 2.41 and 2.33, so it has no Abbe number.", "Sunlight (AM1.5G) offers 60.8 mA/cm² above the band gap of 0.70 eV, of which a film 500 nm thick on a mirror, with no reflection at its front, absorbs 53.9 by direct transitions. With only the radiative loss of a perfect absorber with that gap, a film's efficiency would be 20.7%. That is as uncertain as the absorption near the edge.", "The shift exceeds the gap that it corrects, so the strength of the absorption near the edge is uncertain. Where that absorption is strong, the index is uncertain too, even at long wavelengths. In a magnet one shift for all transitions is crude, and those within an ion's own shell, which colour many such crystals, are missing. With Tl, spin–orbit coupling could lower the edge by anything from almost nothing to about 1.2 eV, and no value from this spectrum is corrected for that. If p, d or f levels of Tl and Os form a band edge, spin–orbit coupling mixes them, which can brighten a weak or forbidden transition, though not one that parity forbids, and can shrink the spread between polarisations."]}, "run_times": {"this_property": ["HSE06 single point with band energies, 2 runs (24 atoms, 16 k-points, bands at 6 k-points, spin-polarised): 33 to 39 s each on 32 vCPUs (AMD EPYC).", "PBEsol+U single point, 6 runs (24 atoms, 9 k-points, spin-polarised): 6 to 9 s each on 4 vCPUs (AMD EPYC), summing to 45 s.", "PBEsol+U search for the lowest filling of the orbitals (24 atoms, 9 k-points, spin-polarised, light settings): 49 s on 4 vCPUs (AMD EPYC).", "r²SCAN+rVV10 single point with independent-particle optics (24 atoms, 60 k-points, 246 bands, k·p interpolation between the k-points, spin-polarised): 2.5 min on 16 vCPUs (Intel Xeon).", "r²SCAN+rVV10 single point with independent-particle optics (24 atoms, 60 k-points, 1 k-point for the optics, 41 empty bands, spin-polarised): 57 s on 16 vCPUs (Intel Xeon).", "Together these used 99 vCPU-minutes."]}}